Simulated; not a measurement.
{"formula": "Li3SmHo2S6", "space_group": "C2/m", "property": "relaxed structure and formation energy", "method": {"name": "r²SCAN", "program": "our DFT code", "known_error": "On compounds of trivalent lanthanides with 4f in the core in our tests, it missed measured volumes by 1.5% and five formation enthalpies by 0.1 eV per atom on average. Its competing phases and elements may have used any of our builds. Put on one zero, their energies agreed within 0.13 meV per atom in nine of ten, but about one magnetic run in fifty ended in another state."}, "notes": ["A learned potential took the relaxation's first steps, and DFT finished it. No distortion of lower symmetry was looked for, except any that an order of spins or orbitals brings, so the crystal may be unstable against one.", "The hull is built from a list of measured and predicted phases of these elements, in the same method. Most of those were relaxed by a learned potential and then loosely by DFT, which in a few left the potential's cell as it was.", "A label such as Li1 counts that element's sites, in the structure's order.", "The formation energy is relative to bcc Li, rhombohedral Sm, hcp Ho (taken without spin, though weak 5d moments would lower that metal by about 20 meV per atom in r²SCAN with 4f frozen) and orthorhombic S₈.", "Our list of phases has no other structure of this formula, so none was compared.", "Sm and Ho are calculated as trivalent, with their 4f electrons held in the core, so those moments and levels are left out. Their PAW files are pslibrary's, regenerated with an added f projector that was set by agreement with VASP.", "Holding 4f in the core leaves false steps in formation energy from one lanthanide to the next. The energy above the hull mostly cancels these steps. A frozen 4f shell overstates the lanthanides' contraction. In our r²SCAN tests against measured cells, insulators' volumes were typically 2% too large with Pr or Nd and 1 to 2% too small with Dy to Tm, against 0.5% too large with Y, La or Lu. Sm's empty 4f level may really lie below the conduction band, and narrow the gap.", "The gap in r²SCAN is usually too narrow, unless a real 4f level lies inside it."], "values": {"formation_energy_eV_per_atom": -2.112, "energy_above_hull_meV_per_atom": 2, "band_gap_eV": 2.3, "gap_is_direct": false, "least_direct_gap_eV": 2.76, "density_g_per_cm3": 4.66, "volume_Å3_per_atom": 20.58, "magnetic_order_without_4f_moments": "none", "dimensions_of_bonding": 3, "is_polar": false, "nearest_neighbours_Å": {"Li–S": 2.68, "Ho–S": 2.72, "Sm–S": 2.78}, "neighbours": {"Li1": "6 S (2 at 2.70 and 4 at 2.76 Å) [LiS₆ octahedron]", "Li2": "6 S (2 at 2.68, 2 at 2.76 and 2 at 2.79 Å) [LiS₆ octahedron]", "Sm": "6 S at 2.78 Å [SmS₆ octahedron]", "Ho": "6 S at 2.72 Å [HoS₆ octahedron]", "S1": "3 Li (1 at 2.70 and 2 at 2.79 Å), 2 Ho at 2.72 Å and 1 Sm at 2.78 Å", "S2": "3 Li (1 at 2.68 and 2 at 2.76 Å), 2 Ho at 2.72 Å and 1 Sm at 2.78 Å"}, "shortest_distances_of_other_pairs_Å": {"Li–Ho": 3.81, "Li–Sm": 3.83, "Li–Li": 3.88, "Ho–Ho": 3.92, "Sm–Ho": 3.92}, "lowest_mixture_of_other_formulas": [{"formula": "LiHoS2", "space_group": "R-3m", "share_of_atoms": 0.667, "formation_energy_eV_per_atom": -2.132, "structure_is_from": "the Materials Project"}, {"formula": "LiSmS2", "space_group": "R-3m", "share_of_atoms": 0.333, "formation_energy_eV_per_atom": -2.078, "structure_is_from": "the Materials Project"}], "energy_above_that_mixture_meV_per_atom": 2}, "structure": {"cell": {"a": 6.793, "b": 11.77, "c": 6.577, "beta": 110.09}, "sites": [["Li", "2a", 0, 0, 0], ["Li", "4g", 0, 0.3299, 0], ["Sm", "2d", 0, 0.5, 0.5], ["Ho", "4h", 0, 0.1664, 0.5], ["S", "4i", 0.243, 0, 0.7509], ["S", "8j", 0.2468, 0.1702, 0.2503]], "relaxed_in": "r²SCAN", "before_relaxation": {"source": "a calculated one from the Alexandria database", "space_group": "C2/m", "cell": {"a": 6.81, "b": 11.797, "c": 6.585, "beta": 110.14}, "sites": [["Li", "2a", 0, 0, 0], ["Li", "4g", 0, 0.3307, 0], ["Sm", "2d", 0, 0.5, 0.5], ["Ho", "4h", 0, 0.1665, 0.5], ["S", "4i", 0.2437, 0, 0.7519], ["S", "8j", 0.2465, 0.1701, 0.2493]]}}, "notes_on_the_results": {"notes": ["Through its 6 S, each Li shares edges with 6 Li, 2 Sm and 4 Ho, and corners with 2 Sm and 4 Ho. Through its 6 S, Sm shares edges with 6 Li and 6 Ho, and corners with 6 Li. Through its 6 S, Ho shares edges with 6 Li, 3 Sm and 3 Ho, and corners with 6 Li.", "No moments survive from a start with parallel spins.", "The band gap is indirect, from a point near k = (0, 0.25, 0) to the zone-boundary point k = (0, 1, 0). The least direct gap lies at the zone-boundary point k = (0.5, 0.5, −0.5). Here k is in the reciprocal axes of the conventional cell."]}, "run_times": {"relaxation_and_ground_state": ["The learned potential PET-OMat, first guess at the structure, which DFT may not use (12 atoms): 6 s on 4 vCPUs (AMD EPYC).", "Our DFT code, r²SCAN single point, 2 runs (12 atoms): 19 s (36 k-points, spin-polarised) and 19 s (180 k-points) on 4 vCPUs (Intel Xeon).", "Our DFT code, r²SCAN relaxation (12 atoms, 36 k-points, 6 steps): 16 s on 4 vCPUs (Intel Xeon).", "Our DFT code, r²SCAN single point with band energies (12 atoms, 36 k-points, bands at 97 k-points): 5 s on 16 vCPUs (Intel Xeon).", "Our DFT code, r²SCAN single point with band energies, 3 runs (12 atoms, 36 k-points): from 8 s (bands at 17 k-points) to 19 s (bands at 44 k-points) on 4 vCPUs (Intel Xeon), summing to 45 s.", "Together these used 8.3 vCPU-minutes."]}}